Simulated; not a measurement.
{"formula": "Fe7C3", "space_group": "Pnma", "property": "relaxed structure and ground state", "method": {"name": "OFR2", "program": "VASP 6.6.1", "in_general": "The crystal is relaxed with density functional theory in VASP, a plane-wave PAW code, using OFR2, a meta-GGA functional that takes the density's Laplacian in place of the orbitals' kinetic energy, with spin. DFT starts from a learned potential's guess (PET-MAD or PET-OMat) where that lies near the starting structure, and from the starting structure too where the guess goes far. A few collinear magnetic orders are tried wherever a moment survives, and the relaxation keeps the starting symmetry unless such an order lowers it. All this is at 0 K, for perfectly ordered crystals, without zero-point energy, spin–orbit coupling, a Hubbard U or long-range dispersion forces. VASP gives the energies, forces and stresses, and our own optimiser moves the atoms and the cell, with the stress corrected for the finite cutoff. In our tests 14 of 17 magnets with up to four atoms gave a result, for 4 to 38 core-hours each, and most larger ones hadn't after three hours on 16 CPUs. Its stress missed its energy's slope by enough to move the volumes of elemental H, Mn and Fe by 4 to 5%, and its forces on Zr were noisy by up to 0.08 eV/Å. Two elements that it doesn't take here converged in it to energies that seem too low by over 0.1 eV per atom, and a compound could do the same.", "caveats": ["In our tests this functional took one or more elements, which it isn't run on, to energies that seem too low by over 0.1 eV per atom. A compound could do the same."]}, "structure": {"cell": {"a": 4.495, "b": 6.803, "c": 11.662}, "sites": [["Fe", "4c", 0.0807, 0.25, 0.1276], ["Fe", "4c", 0.2683, 0.25, 0.913], ["Fe", "4c", 0.2799, 0.25, 0.6994], ["Fe", "8d", 0.0659, 0.065, 0.3084], ["Fe", "8d", 0.2489, 0.5667, 0.0165], ["C", "4c", 0.4687, 0.25, 0.0628], ["C", "8d", 0.0387, 0.0257, 0.8506]], "relaxed_in": "OFR2", "starting_structure": "a calculated one from the Materials Project", "before_relaxation": {"space_group": "Pnma", "cell": {"a": 4.517, "b": 6.857, "c": 11.762}, "sites": [["Fe", "4c", 0.077, 0.25, 0.1279], ["Fe", "4c", 0.2754, 0.25, 0.9123], ["Fe", "4c", 0.3022, 0.25, 0.6994], ["Fe", "8d", 0.058, 0.0637, 0.309], ["Fe", "8d", 0.2476, 0.5663, 0.0162], ["C", "4c", 0.4674, 0.25, 0.0613], ["C", "8d", 0.0436, 0.0261, 0.8521]]}}, "values": {"volume_Å3_per_atom": 8.91, "density_g_per_cm3": 7.95, "formation_energy_eV_per_atom": 0.054, "band_gap_eV": 0.0, "magnetic_order": "ferromagnetic", "net_spin_moment_μB_per_formula_unit": 12.61, "largest_atomic_spin_moment_μB": 2.0}, "notes_on_the_results": {"notes": ["Relaxed Fe₇C₃: space group Pnma, 40 atoms in the primitive cell, 8.91 Å³ per atom, 7.95 g/cm³", "Neighbours: Fe1 has 3 C (1 at 1.90 and 2 at 1.97 Å) and 11 Fe at 2.46 to 2.74 Å. Fe2 has 3 C (1 at 1.97 and 2 at 1.98 Å) and 12 Fe at 2.47 to 2.76 Å. Fe3 has 4 C (2 at 2.01 and 2 at 2.57 Å, the nearest two 99° apart) and 11 Fe at 2.47 to 2.65 Å. Fe4 has 3 C (1 at 1.94 and 2 at 2.01 Å) and 11 Fe at 2.46 to 2.74 Å. Fe5 has 4 C at 2.01 to 2.43 Å and 11 Fe at 2.44 to 2.76 Å. C1 has 8 Fe (6 at 1.90 to 2.01 and 2 at 2.43 Å). C2 has 8 Fe (7 at 1.94 to 2.24 and 1 at 2.57 Å).", "Formation energy: 0.054 eV per atom, from ferromagnetic bcc Fe (space group Im-3m) and graphite (space group P6_3/mmc).", "Magnetism: ferromagnetic, with a net moment of 12.61 μB per formula unit (μ₀M = 1.648 T). The moments within atomic spheres, whose radii are about 0.4 of each atom's shortest bond and so grow with it, are Fe1 1.43, Fe2 1.80, Fe3 1.95, Fe4 1.66, Fe5 2.00, C1 −0.10, C2 −0.11 μB.", "This is the lowest state found from 35 collinear starts (four more did not converge). On the structure relaxed from parallel spins, rougher runs with fewer k-points give the states these energies in meV per Fe, by the share of pairs that are opposed: parallel, 0; none of Fe5–Fe5 at 2.44 Å, all of Fe1–Fe4 at 2.46 Å, none of Fe2–Fe5 at 2.47 Å and none of Fe3–Fe5 at 2.47 Å, +44; parallel on Fe1, Fe3, Fe4 and Fe5 with Fe2 opposed, +52; all of Fe5–Fe5 at 2.44 Å, none of Fe1–Fe4 at 2.46 Å, all of Fe2–Fe5 at 2.47 Å and none of Fe3–Fe5 at 2.47 Å, +59. With each relaxed and with the full k-points, the best other state lies 37 meV per Fe higher. The list leaves out further states, from +64 up.", "Band gap (OFR2): none, so it is a metal. The density of states at the Fermi level, averaged over about 0.1 eV, is 0.68 per eV per atom. Its spin polarisation is 40%, in favour of the minority spin."]}, "run_times": {"this_calculation": ["The learned potential PET-OMat, first guess at the structure, which DFT may not use (40 atoms): 9 s on 4 vCPUs (AMD EPYC).", "VASP, OFR2 single point, 36 runs (40 atoms, light settings): from 25 min (12 k-points, spin-polarised) to 3.4 h (72 k-points, spin-polarised) on 16 vCPUs, summing to 43 h.", "VASP, OFR2 single point, 3 runs (spin-polarised): from 66 min (40 atoms, 140 k-points) to 3.8 h (80 atoms, 40 k-points, light settings) on 32 vCPUs, summing to 6.1 h.", "The learned potential PET-OMat, finite-difference Hessian to precondition DFT's relaxation, 5 runs (40 atoms): 10 to 17 s each on 4 vCPUs, summing to 61 s.", "VASP, OFR2 relaxation, 5 runs (40 atoms, spin-polarised): from 1.8 h (60 k-points, 4 steps) to 2.6 h (140 k-points, 3 steps) on 32 vCPUs, summing to 11 h.", "VASP, OFR2 single point, unfinished, 4 runs (spin-polarised, light settings): from 6.0 h (80 atoms, 36 k-points) to 6.0 h (40 atoms, 72 k-points) on 16 vCPUs (AMD EPYC), summing to 24 h.", "VASP, OFR2 single point with band energies (40 atoms, 140 k-points, bands at 90 k-points, spin-polarised): 84 min on 32 vCPUs (Intel Xeon).", "Together these used 1679 vCPU-hours."]}}